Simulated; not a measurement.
{"formula": "C11H6O4", "space_group": "P-1", "property": "band gap", "method": {"name": "HSE06, without phonons or spin–orbit coupling, but for the values that name the coupling", "program": "dft", "known_error": ""}, "notes": ["HSE06's band edges were sought on its k-mesh, at points where the ground state's bands lie at or near their edges, and where its own levels pointed to a narrower gap. So a place that symmetry doesn't fix is usually taken from those bands, and is only rough.", "Coordinates of k are in the reciprocal axes of the conventional cell."], "structure": {"cell": {"a": 7.896, "b": 7.829, "c": 7.877, "alpha": 68.87, "beta": 85.08, "gamma": 61.75}, "sites": [["C", "2i", 0.0065, 0.1409, 0.1137], ["C", "2i", 0.0079, 0.4027, 0.8353], ["C", "2i", 0.0485, 0.9924, 0.7367], ["C", "2i", 0.0819, 0.4283, 0.3284], ["C", "2i", 0.0989, 0.6886, 0.0512], ["C", "2i", 0.1945, 0.0774, 0.1539], ["C", "2i", 0.2131, 0.3235, 0.882], ["C", "2i", 0.2754, 0.3513, 0.3789], ["C", "2i", 0.2715, 0.9047, 0.3336], ["C", "2i", 0.2939, 0.6092, 0.1041], ["C", "2i", 0.3808, 0.4414, 0.2667], ["H", "2i", 0.0018, 0.6396, 0.5859], ["H", "2i", 0.3104, 0.9499, 0.4344], ["H", "2i", 0.3423, 0.2216, 0.507], ["H", "2i", 0.3756, 0.6798, 0.018], ["H", "2i", 0.3935, 0.7632, 0.3247], ["H", "2i", 0.5324, 0.3812, 0.3053], ["O", "2i", 0.1099, 0.8683, 0.3898], ["O", "2i", 0.2006, 0.9956, 0.715], ["O", "2i", 0.3005, 0.1567, 0.0506], ["O", "2i", 0.3171, 0.3861, 0.7922]], "relaxed_in": "r²SCAN+rVV10", "starting_structure": "a measured one from the Crystallography Open Database"}, "values": {"band_gap_eV": 3.84, "gap_type": "indirect", "valence_top_at": "near k = (0.19, 0.49, 0.18)", "conduction_bottom_at": "near k = (0.36, 0.2, −0.27)", "least_direct_gap_eV": 3.87, "least_direct_gap_at": "zone-boundary point k = (0.5, 0.5, 0)", "band_gap_with_spin_orbit_eV": 3.84}, "ground_state": {"method": "r²SCAN+rVV10", "program": "dft", "energy_above_hull_meV_per_atom": 239, "band_gap_eV": 3.14, "magnetic_order": "none"}, "notes_on_the_results": {"notes": ["Spin–orbit coupling doesn't change the gap in r²SCAN on this structure, and so is taken not to change HSE06's.", "The remaining notes are on the crystal's structure and ground state.", "Its volume ends 8% smaller than in the measured structure from which it began. The calculation leaves out thermal and zero-point expansion."]}, "run_times": {"this_property": ["HSE06 single point with band energies (42 atoms, 3×3×3 k-mesh, bands at 9 k-points): 41 s on 16 vCPUs (AMD EPYC).", "r²SCAN single point, 2 runs (42 atoms): 8 s (3×3×3 k-mesh) and 14 s (120 k-points) on 16 vCPUs (AMD EPYC).", "r²SCAN single point with band energies, 3 runs (42 atoms, 3×3×3 k-mesh): from 7 s (bands at 15 k-points) to 25 s (bands at 126 k-points) on 16 vCPUs (AMD EPYC), summing to 41 s.", "r²SCAN+SOC single point with band energies (42 atoms, 3×3×3 k-mesh, with a search for the band edges over many further k-points): 27 s on 16 vCPUs (AMD EPYC).", "Together these used 35 vCPU-minutes.", "Of these, the runs added for a study of the band edges with spin–orbit coupling (methods run: r²SCAN, r²SCAN+SOC) used 24 vCPU-minutes.", "A calculation may also rest on runs that weren't added for it."]}}